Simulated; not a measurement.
{"formula": "IrSbS", "space_group": "Pbca", "property": "point defect", "of": {"defect": "S vacancy"}, "method": {"name": "HSE06 supercell at one k-point, with the atoms held where r²SCAN left them after a search in PBEsol, and corrected for its size", "program": "VASP 6.6.1, with our DFT code for the band gap and the permittivities, our DFT code for the step to the valence-band top, and pydefect 0.10.1 for the correction", "known_error": "Seven anion vacancies' levels were 0.5 eV from measured ones on average. Any check of this hybrid's levels against measurement, here or in the notes, used r²SCAN's step from the supercell's highest filled level to the valence-band top. None was repeated with the hybrid's own step, which is used here. That step is calculated in our DFT code, and is taken to be the same in VASP."}, "notes": ["Charges from +2 to −4 were calculated, in a supercell of 96 atoms whose images lie 12.3 Å apart. There, at one mean-value k-point, away from Γ, VASP relaxed 20 defect structures with PBEsol, and then, with r²SCAN, the best at each charge that the defect held. A relaxation stops, often at its first step in the second functional, once it is predicted to gain under 4 meV more in the first or 8 meV in the second, and that gain is counted. One that runs out of steps may have up to 50 meV left. The size correction (after Kumagai and Oba) uses a static permittivity of 17.3 to 19.3 by axis.", "The remaining notes are on the crystal's structure and ground state.", "The gap in r²SCAN is typically 20 to 30% too narrow, by our tests."], "caution": "Some of these results are doubtful; see the notes after them.", "values": {"host_band_gap_eV": 2.08, "stable_charges": [0, -1], "further_charges_may_be_stable": true, "transition_levels": [{"charges": "0/-1", "above_valence_band_eV": null, "below_conduction_band_eV": null}]}, "structure": {"cell": {"a": 6.074, "b": 6.159, "c": 12.189}, "sites": [["Ir", "8c", 0.0102, 0.1755, 0.1202], ["Sb", "8c", 0.118, 0.061, 0.3203], ["S", "8c", 0.1226, 0.6905, 0.5675]], "relaxed_in": "r²SCAN", "starting_structure": "a guess, made by putting other elements into another crystal's structure, and relaxing or resizing it with learned potentials"}, "ground_state": {"method": "r²SCAN", "program": "our DFT code", "energy_above_hull_meV_per_atom": 0, "magnetic_order": "none"}, "notes_on_the_results": {"notes": ["VASP then ran HSE06 on six of the defect's structures and on the perfect cell, with the atoms held. Those are the states that were stable in r²SCAN or might become so, and the hybrid hasn't tested any other charge. The valence-band top is the perfect cell's highest level, moved by HSE06's own step from its k-point to the true top, and the gap of 2.1 eV is HSE06's by our DFT code. These values leave out spin–orbit coupling, which hardly changes the ground state's gap. The step from the perfect cell's highest filled level to the valence-band top is 0.06 eV, by two HSE06 runs in our DFT code on r²SCAN's structures: the perfect supercell at its one k-point, and the crystal's own cell on a k-mesh. Having only one k-point shifts that level, usually downwards through the exact exchange, and counting the step from it cancels that error.", "A carrier is widely spread in the hybrid. In so small a cell its exchange with itself and the size correction then make its level too deep, so that isn't settled.", "A charge of +1, +2, −2 or −3 isn't counted, since its last carriers are probably the band's own, which only so small a cell holds near the defect.", "As the Fermi level rises through the gap, the defect's charge seems to go from +2 to +1, then 0, then −1, then −2, then −3. (+2/+1) isn't settled, and came out 0.23 eV above the valence-band top and 1.85 eV below the conduction-band bottom. (+1/0) isn't settled, and came out 0.32 eV above the valence-band top and 1.76 eV below the conduction-band bottom. (0/−1) isn't settled, and came out 1.58 eV above the valence-band top and 0.50 eV below the conduction-band bottom. (−1/−2) isn't settled, and came out 1.89 eV above the valence-band top and 0.19 eV below the conduction-band bottom. (−2/−3) isn't settled, and came out 2.03 eV above the valence-band top and 0.05 eV below the conduction-band bottom.", "At a charge of 0, its 3 nearest Ir (at first 2.43 to 2.46 Å away) move about 0.05 Å outwards, and its nearest Sb (at first 2.52 Å away) moves about 0.4 Å inwards. At a charge of −1, with one unpaired electron and 58% of the atoms' spin on three Ir and one Sb, its 3 nearest Ir (at first 2.43 to 2.46 Å away) move about 0.05 Å outwards, and its nearest Sb (at first 2.52 Å away) moves about 0.35 Å inwards. At a charge of +1, with one unpaired electron and 37% of the atoms' spin on one Sb and one Ir, its 3 nearest Ir (at first 2.43 to 2.46 Å away) move about 0.05 Å outwards, and its nearest Sb (at first 2.52 Å away) moves about 0.1 Å inwards. At a charge of −2, its 3 nearest Ir (at first 2.43 to 2.46 Å away) move about 0.05 Å outwards, and its nearest Sb (at first 2.52 Å away) moves about 0.35 Å inwards. At a charge of +2, its 3 nearest Ir (at first 2.43 to 2.46 Å away) move about 0.1 Å outwards, and its nearest Sb (at first 2.52 Å away) moves about 0.15 Å outwards.", "At a charge of +2, +1 and −3 a carrier has a wide orbital, which in so small a cell gains up to 0.07 eV too much by exchange with itself, so it may be bound that much less.", "This method has missed carriers that trap themselves on low-spin Co in its oxides, so it may miss one on Ir here, and a level near a band edge may in truth be deeper. That near the valence-band top, and at so high a charge, (+2/+1) may not lie in the gap at all, given the error of the correction for the cell's size. That near the conduction-band bottom, and at so high a charge, (−1/−2) and (−2/−3) may not lie in the gap at all, given the error of the correction for the cell's size.", "Another form of this crystal is 4 meV per atom lower, so this one may be unstable to a distortion that this supercell can't hold."]}, "run_times": {"this_property": ["Our DFT code, r²SCAN single point (24 atoms, 24 k-points): 16 s on 4 vCPUs (AMD EPYC).", "Our DFT code, HSE06 single point with band energies (24 atoms, 75 k-points, bands at 6 k-points): 7.0 min on 32 vCPUs (AMD EPYC).", "Our DFT code, r²SCAN single point with band energies (24 atoms, 75 k-points, bands at 4 k-points): 9 s on 16 vCPUs (AMD EPYC).", "Our DFT code, r²SCAN DFPT Γ-point phonons, permittivity and Born charges with their ground state (24 atoms, 48 k-points, further k-points of its own for the field's response): 2.7 min on 16 vCPUs (AMD EPYC).", "pydefect, finite-size charge corrections, 28 runs: 2 to 3 s each on 4 vCPUs, summing to 66 s.", "Our DFT code, HSE06 single point of the perfect supercell for the step to the valence-band top (96 atoms, 1 k-point): 66 s on 16 vCPUs (Intel Xeon).", "Our DFT code, HSE06 single point with band edges for the step to the valence-band top (24 atoms, 32 k-points): 59 s on 16 vCPUs (Intel Xeon).", "Its runs, timed or not, include those on the perfect crystal, and the semilocal search for the defect's structures."]}}